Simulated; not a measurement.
{"material": "amorphous Ge₃₇In₁₂Te₅₁", "family": "selector and phase-change alloys", "design": {"base": "Te", "second": "In", "second_percent": 12, "third": "Ge", "third_percent": 37, "fourth": null, "fourth_percent": 0}, "nominal_atomic_percent": {"Ge": 37.0, "In": 12.0, "Te": 51.0}, "method": "One cell of this glass, which learned potentials quenched from the melt and DFT then relaxed. One cell's values scatter about the glass's. The melts were cooled under a load, which was chosen to bring six trial glasses near their measured densities. So fast a quench leaves more disorder than a real glass has, and the composition may really crystallise or unmix. The cells were relaxed in r²SCAN+rVV10 at one k-point, without spin, first by VASP and then more tightly by our DFT code, which moved this cell's atoms by up to 1.09 Å. The density, the neighbours, the spectrum and HSE06's levels are our DFT code's, of the cells as it left them. The moduli, the formation energy and any dielectric constant are VASP's, of the cells as VASP had left them. A cell counts as relaxed if no force is over 0.15 eV/Å. A learned potential proposes how the ions follow a strain or a field, and directions in which it slides are pinned. That can leave one cell's modulus a fifth too high. The moduli are Voigt's averages, an upper bound. Neighbours are counted within 0.4 Å of the sum of their covalent radii but not across four-membered rings, and their means are over the atoms. The mean bond length averages each kind of bond's median. The formation energy is from the elements' crystals and molecules, whose runs had their own cutoff and k-meshes, with no correction. The electrons' responses are plain r²SCAN's. The spectrum is our DFT code's, of independent electrons on a 2×2×2 mesh, with the empty bands raised by HSE06's shift. Tauc's line is fitted where α is 100,000 to 400,000 per cm. The index is at 1550 nm, from that spectrum alone. The index leaves out the defects' absorption, below the Tauc gap or under 0.25 eV in r²SCAN. A nearly gapless cell's index can be a fifth from the others'. In plain r²SCAN this cell's gap is 0.54 eV at Γ, but 0.11 eV on the spectrum's mesh, so a gap at Γ overstates its band gap.", "check_against_measurements": {"summary": "Against measurements on chalcogenide films and glasses, this method's mean error, and its root-mean-square error in a change, were: density 3% low and 4% (32 cases, and 1 with no value); Young's modulus 14% low and 20% (32 cases); index 7% high and 11% (18 cases); dielectric constant κ 4% high and 24% (8 cases, and 2 with no value); Tauc gap 22% low and 29% (27 cases). Over amorphous materials of all sorts, they were 1% high and 2% for 50 bond lengths, and 1% high and 13% for 53 coordination numbers. Between like materials the Tauc gap did no better than predicting no change. There were too few cases to judge dielectric constant κ. No formation energy or thermal conductivity was compared. The check didn't have our DFT code's relaxation, spectra and levels, so the errors with those are untested.", "properties": {"density": {"bar": "met", "least_change_taken_as_resolved": "10%"}, "Young's modulus": {"bar": "missed, with an error in a change of 20%, against a bar of 13% and 44% for predicting no change", "least_change_taken_as_resolved": "22%"}, "refractive index": {"bar": "missed, with an error in a change of 11%, against a bar of 3.5% and 22% for predicting no change", "least_change_taken_as_resolved": "13%"}, "mean bond length": {"bar": "missed, with an error in a change of 2.7% among films, against a bar of 2% and 22% for predicting no change", "least_change_taken_as_resolved": "4%"}, "mean coordination number": {"bar": "missed, with an error in a change of 13% (15% among films), against a bar of 10% and 69% for predicting no change", "least_change_taken_as_resolved": "17%"}}, "failed": {"Tauc gap, between like materials": "an error in a change of 29%, against a bar of 9% and 24% for predicting no change"}}, "atoms_in_the_cell": {"Ge": 37, "In": 12, "Te": 51}, "density_g_per_cm3": 5.591, "youngs_modulus_gpa": null, "mean_coordination": 3.14, "mean_bond_length_angstrom": 2.743, "formation_energy_ev_per_atom": -0.015, "refractive_index": 4.618, "tauc_gap_ev": 0.432, "bulk_modulus_gpa": null, "shear_modulus_gpa": null, "hse06_gap_between_levels_at_gamma_ev": 0.76, "failures": ["It gave no response to a field. As VASP had left it, its gap in r²SCAN is under 0.25 eV, which is too narrow for a finite field."], "structure_from_the_learned_potential": {"cubic_cell_side_angstrom": 14.635, "positions_angstrom": {"Ge": [[0.776, 0.16, 5.503], [12.513, 1.228, 4.593], [9.313, 0.875, 2.459], [11.703, 11.016, 8.641], [2.069, 13.653, 8.778], [2.839, 6.381, 9.59], [14.104, 13.154, 11.852], [9.508, 9.192, 3.912], [11.92, 9.617, 12.545], [1.092, 11.543, 7.732], [12.765, 7.663, 2.216], [6.522, 2.893, 3.627], [6.029, 13.583, 13.585], [12.951, 12.848, 7.327], [14.106, 14.548, 0.641], [9.179, 0.898, 13.187], [11.979, 13.233, 0.377], [3.571, 5.008, 13.507], [3.17, 14.39, 10.889], [10.825, 4.429, 2.095], [1.631, 1.482, 3.559], [12.066, 2.034, 8.462], [4.244, 3.366, 2.681], [1.503, 9.396, 1.548], [6.876, 4.113, 14.142], [9.692, 7.072, 14.544], [5.377, 13.471, 10.123], [6.41, 10.705, 5.078], [2.538, 7.477, 7.342], [6.029, 6.323, 12.804], [7.8, 13.451, 2.898], [5.212, 6.36, 10.439], [11.647, 8.935, 7.231], [11.487, 4.891, 6.227], [8.546, 6.575, 12.425], [4.323, 2.439, 10.411], [5.518, 0.737, 7.047]], "In": [[6.347, 8.978, 7.089], [0.848, 7.978, 5.24], [11.258, 5.437, 9.812], [0.279, 5.152, 11.773], [2.503, 11.322, 0.013], [10.414, 11.867, 12.274], [1.648, 6.769, 1.171], [6.742, 9.669, 0.859], [4.253, 12.103, 4.169], [13.637, 10.308, 2.205], [3.923, 9.704, 10.987], [9.403, 14.051, 9.407]], "Te": [[7.125, 1.776, 1.223], [4.691, 6.702, 5.975], [9.53, 9.605, 0.49], [14.572, 6.004, 3.356], [10.086, 2.714, 4.217], [4.36, 5.679, 1.437], [1.372, 13.181, 1.809], [11.225, 0.002, 11.532], [8.351, 5.516, 1.555], [3.326, 9.93, 7.923], [5.75, 12.781, 7.628], [9.993, 7.734, 10.625], [12.646, 3.651, 11.337], [11.959, 12.468, 2.921], [0.351, 0.869, 13.047], [13.723, 10.993, 14.028], [7.164, 0.712, 10.507], [3.161, 1.3, 1.452], [6.394, 4.263, 9.451], [10.933, 6.659, 3.777], [9.232, 8.125, 6.488], [1.524, 12.275, 5.175], [5.15, 12.041, 1.113], [6.192, 11.587, 11.725], [10.794, 14.588, 7.013], [2.707, 1.02, 7.19], [9.219, 11.241, 9.495], [12.972, 6.701, 7.845], [5.813, 0.331, 4.376], [2.009, 3.923, 9.782], [14.19, 14.405, 9.287], [8.77, 3.961, 12.25], [2.155, 12.041, 11.899], [3.042, 9.146, 3.693], [11.009, 1.364, 0.528], [4.96, 4.096, 7.004], [9.815, 3.699, 8.14], [1.043, 4.385, 14.357], [2.486, 3.77, 4.58], [13.419, 10.24, 10.395], [8.723, 11.918, 4.985], [4.868, 8.482, 13.752], [6.857, 8.544, 3.479], [8.581, 13.066, 14.269], [6.55, 8.484, 9.817], [4.568, 2.556, 13.082], [13.578, 3.091, 6.347], [1.4, 7.735, 11.27], [13.302, 9.802, 5.367], [12.253, 6.463, 14.492], [13.975, 2.089, 2.341]]}}, "structure_relaxed_by_dft": {"cubic_cell_side_angstrom": 14.644, "positions_angstrom": {"Ge": [[0.802, 14.568, 5.432], [12.707, 1.144, 4.547], [9.206, 0.268, 2.445], [11.807, 11.117, 8.283], [1.996, 13.712, 9.013], [2.576, 6.358, 9.685], [13.499, 13.249, 11.665], [9.474, 9.429, 3.846], [11.833, 9.331, 12.227], [1.154, 11.844, 7.408], [12.438, 7.505, 2.316], [7.085, 3.463, 3.813], [6.149, 13.678, 14.257], [13.05, 13.042, 7.074], [14.301, 14.487, 0.492], [9.085, 0.841, 13.483], [12.067, 13.291, 0.399], [3.447, 4.813, 13.429], [2.967, 14.26, 11.427], [11.333, 3.936, 1.623], [1.728, 1.487, 3.701], [11.788, 2.116, 8.25], [4.598, 3.378, 3.195], [1.259, 9.034, 1.59], [6.786, 4.106, 13.933], [9.8, 6.998, 14.321], [5.452, 13.627, 10.46], [6.002, 10.692, 4.814], [2.34, 7.267, 7.314], [6.096, 6.271, 12.658], [7.327, 13.923, 3.868], [4.982, 6.564, 10.442], [11.968, 8.964, 7.026], [11.701, 4.759, 5.633], [8.59, 6.494, 12.244], [4.567, 2.554, 10.306], [5.192, 1.099, 7.613]], "In": [[5.144, 9.965, 7.306], [0.912, 7.653, 5.056], [11.417, 5.586, 9.39], [0.11, 5.007, 11.902], [1.619, 10.968, 14.433], [10.074, 11.381, 11.76], [1.451, 6.381, 1.216], [6.793, 9.535, 1.083], [4.787, 13.039, 3.674], [13.426, 10.097, 2.321], [4.9, 10.128, 11.921], [9.273, 14.03, 9.035]], "Te": [[7.225, 1.91, 1.557], [4.821, 6.927, 6.382], [9.478, 9.521, 0.28], [14.191, 5.764, 3.416], [10.56, 2.81, 4.012], [4.291, 5.384, 1.409], [1.646, 13.172, 1.488], [10.812, 14.23, 11.544], [8.823, 5.196, 1.367], [2.509, 9.704, 8.407], [5.652, 12.922, 7.889], [9.902, 7.744, 10.384], [12.47, 3.705, 11.11], [12.103, 12.54, 2.968], [0.406, 0.763, 12.759], [13.337, 10.963, 14.081], [7.271, 0.918, 10.302], [3.829, 1.042, 2.175], [6.361, 4.541, 9.444], [10.168, 6.63, 3.521], [9.554, 8.248, 6.34], [2.179, 12.336, 4.928], [4.93, 11.661, 1.042], [6.946, 12.044, 12.141], [10.752, 14.594, 6.717], [2.451, 1.063, 7.288], [9.221, 11.2, 8.92], [13.344, 6.917, 7.861], [7.05, 1.315, 5.57], [2.019, 3.827, 10.037], [14.024, 14.477, 9.253], [8.689, 3.882, 12.034], [2.436, 11.537, 11.748], [3.007, 8.837, 3.529], [11.297, 1.762, 0.024], [4.879, 4.154, 7.053], [9.853, 4.066, 7.585], [1.019, 3.96, 14.353], [2.472, 3.824, 4.697], [13.358, 10.482, 10.27], [8.323, 11.876, 5.221], [4.889, 8.229, 14.007], [6.914, 8.402, 3.667], [8.706, 13.176, 0.407], [6.229, 8.81, 9.79], [4.737, 2.476, 13.04], [13.69, 2.956, 6.444], [1.141, 7.589, 11.496], [13.804, 9.864, 5.35], [12.38, 6.614, 14.435], [14.204, 1.948, 2.235]]}}, "structure_as_vasp_had_left_it": {"cubic_cell_side_angstrom": 14.667, "positions_angstrom": {"Ge": [[0.59, 14.51, 5.498], [12.616, 1.303, 4.592], [9.536, 1.004, 2.364], [11.855, 11.069, 8.323], [2.065, 13.702, 8.939], [2.576, 6.304, 9.647], [13.642, 13.336, 11.763], [9.497, 9.37, 3.98], [11.961, 9.449, 12.413], [1.062, 11.707, 7.606], [12.689, 7.708, 2.179], [6.764, 3.36, 3.961], [6.122, 13.69, 14.126], [13.205, 13.014, 7.218], [14.194, 14.455, 0.545], [9.045, 0.716, 13.365], [12.047, 13.146, 0.236], [3.579, 4.813, 13.598], [3.226, 14.345, 11.179], [11.064, 4.439, 2.04], [1.498, 1.39, 3.678], [11.939, 2.083, 8.338], [4.372, 3.273, 3.133], [1.47, 9.208, 1.569], [6.942, 4.11, 14.227], [9.763, 7.023, 14.415], [5.574, 13.658, 10.204], [6.026, 10.79, 4.588], [2.349, 7.212, 7.277], [5.994, 6.205, 12.747], [7.832, 13.804, 2.916], [4.963, 6.52, 10.474], [11.762, 8.914, 7.036], [11.748, 5.023, 6.159], [8.521, 6.503, 12.356], [4.391, 2.447, 10.51], [5.214, 1.045, 7.484]], "In": [[5.318, 9.807, 7.113], [0.933, 7.812, 5.043], [11.351, 5.512, 9.736], [0.209, 4.902, 11.948], [2.303, 11.196, 14.623], [10.196, 11.475, 11.799], [1.617, 6.539, 1.165], [6.836, 9.525, 0.999], [4.668, 13.427, 4.01], [13.697, 10.339, 2.233], [4.98, 10.14, 11.753], [9.474, 14.031, 9.048]], "Te": [[7.125, 1.983, 1.523], [4.813, 6.817, 6.313], [9.536, 9.578, 0.209], [14.4, 5.902, 3.301], [10.256, 2.821, 4.155], [4.374, 5.411, 1.492], [1.322, 13.051, 1.846], [10.938, 14.383, 11.539], [8.544, 5.466, 1.484], [2.658, 9.64, 8.382], [5.524, 12.844, 7.693], [9.919, 7.763, 10.552], [12.549, 3.566, 11.288], [11.959, 12.51, 2.842], [0.52, 0.699, 12.95], [13.689, 11.004, 14.026], [7.336, 0.948, 9.892], [3.522, 0.98, 2.042], [6.268, 4.413, 9.546], [10.788, 6.66, 3.694], [9.269, 8.312, 6.517], [1.923, 12.228, 5.133], [5.068, 11.786, 1.134], [6.976, 12.135, 11.966], [10.937, 14.589, 6.711], [2.404, 1.006, 7.196], [9.262, 11.235, 8.948], [13.158, 6.801, 7.882], [6.626, 0.933, 5.178], [1.993, 3.743, 9.971], [14.15, 14.55, 9.343], [8.623, 3.871, 12.133], [2.576, 11.659, 11.793], [3.109, 8.972, 3.6], [11.012, 1.661, 0.259], [4.892, 4.026, 7.109], [9.827, 3.95, 7.921], [1.114, 4.006, 14.446], [2.308, 3.716, 4.68], [13.429, 10.467, 10.305], [8.458, 11.915, 4.85], [4.862, 8.334, 13.945], [6.948, 8.372, 3.578], [8.63, 13.107, 0.301], [6.283, 8.7, 9.704], [4.714, 2.433, 13.185], [13.705, 3.074, 6.425], [1.055, 7.518, 11.394], [13.613, 9.847, 5.327], [12.334, 6.484, 14.453], [14.044, 1.987, 2.195]]}}, "notes_on_the_results": {"why_null": "Values of youngs_modulus_gpa, bulk_modulus_gpa and shear_modulus_gpa that aren't known to be sound are left out."}, "run_times": ["melt and quench on a learned NEP in LAMMPS, and an anneal on PET-MAD-S 1.6, 6 runs (100 atoms): 840 to 1,430 s each on 4 vCPUs (AMD EPYC, Intel Xeon).", "r²SCAN+rVV10 relaxation in our DFT code, 6 runs (100 atoms): 76 to 241 s each on 8 vCPUs (AMD EPYC).", "r²SCAN optical spectrum and HSE06 levels in our DFT code, 6 runs (100 atoms): 110 to 265 s each on 16 vCPUs (AMD EPYC, Intel Xeon)."]}